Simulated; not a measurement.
{"formula": "KY(CO3)2", "space_group": "C2/c", "property": "electric field gradients and quadrupole couplings", "method": {"name": "r²SCAN", "program": "dft", "known_error": "In our tests on 74 crystals, 83 quadrupole couplings of various elements lay typically 10% from the measured ones, and within 25% four times in five, though small ones can be far off."}, "notes": ["The gradients are for atoms at rest. Vzz is the tensor's principal value of largest size. A coupling is the size of eQVzz/h, for the isotope's tabulated quadrupole moment Q (Stone, IAEA, INDC(NDS)-0833, 2021). A site's number counts its element's sites in the structure's order.", "The remaining notes are on the crystal's structure and ground state.", "The gap in r²SCAN is typically 20 to 30% too narrow, by our tests."], "caution": "Some of these results are doubtful; see the notes after them.", "values": {"sites": {"K": {"Vzz_1e21_V_per_m2": 0.84, "asymmetry": 0.35, "Vzz_axis": "along b", "isotope": "39K", "quadrupole_coupling_size_MHz": 1.23, "highest_NQR_line_MHz": 0.626}, "Y": {"Vzz_1e21_V_per_m2": -3.82, "asymmetry": 0.96}, "C": {"Vzz_1e21_V_per_m2": 2.9, "asymmetry": 0.24}, "O1": {"Vzz_1e21_V_per_m2": 12.3, "asymmetry": 0.6, "isotope": "17O", "quadrupole_coupling_size_MHz": 7.63, "highest_NQR_line_MHz": 2.16}, "O2": {"Vzz_1e21_V_per_m2": -12.7, "asymmetry": 0.91, "isotope": "17O", "quadrupole_coupling_size_MHz": 7.88, "highest_NQR_line_MHz": 2.11}, "O3": {"Vzz_1e21_V_per_m2": 11.1, "asymmetry": 0.93, "isotope": "17O", "quadrupole_coupling_size_MHz": 6.89, "highest_NQR_line_MHz": 1.84}}}, "structure": {"cell": {"a": 8.388, "b": 9.565, "c": 6.908, "beta": 110.18}, "sites": [["K", "4e", 0, 0.1234, 0.25], ["Y", "4e", 0, 0.5945, 0.25], ["C", "8f", 0.2311, 0.3756, 0.2549], ["O", "8f", 0.0848, 0.3826, 0.105], ["O", "8f", 0.1739, 0.2302, 0.7233], ["O", "8f", 0.2317, 0.0212, 0.619]], "relaxed_in": "r²SCAN", "starting_structure": "a calculated one from the Materials Project"}, "ground_state": {"method": "r²SCAN", "program": "dft", "energy_above_hull_meV_per_atom": 0, "magnetic_order": "none"}, "notes_on_the_results": {"notes": ["Where the asymmetry is near 1, Vzz's sign and axis say little."]}, "run_times": {"this_property": ["r²SCAN single point with electric field gradients (20 atoms, 160 k-points): 9 s on 16 vCPUs (Intel Xeon)."]}}